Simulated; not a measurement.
{"formula": "Sc2Nb4Zn3C3", "space_group": "C2/c", "property": "plasma frequency and Fermi velocity", "method": {"name": "r²SCAN", "program": "The DFT code and BoltzTraP2 26.3.1", "known_error": "In our tests on 28 metals, its plasma frequencies missed the measured ones by 13% in the median and were mostly too high, most of all in the magnets Fe and FeSn, at 1.7 and 2.6 times the measured."}, "notes": ["BoltzTraP2 interpolated the bands from 3472 irreducible k-points. The sums over the Fermi surface are at 300 K, without spin–orbit coupling. The plasma frequency is Drude's, unscreened. All electrons are taken to have one mean free path λ, which isn't calculated. Correlations that make electrons heavier are left out."], "structure": {"cell": {"a": 9.523, "b": 5.501, "c": 14.227, "beta": 103.26}, "sites": [["Sc", "8f", 0.0441, 0.0801, 0.896], ["Nb", "8f", 0.1103, 0.4082, 0.0819], ["Nb", "8f", 0.2264, 0.4195, 0.4181], ["Zn", "4e", 0, 0.4363, 0.25], ["Zn", "8f", 0.2389, 0.1531, 0.2515], ["C", "4c", 0.25, 0.25, 0], ["C", "8f", 0.0845, 0.2534, 0.5]], "relaxed_in": "r²SCAN", "starting_structure": "a calculated one from the Open Quantum Materials Database"}, "values": {"plasma_frequency_eV": 2.29, "rms_fermi_velocity_1e5_m_per_s": 2.52, "resistivity_times_mean_free_path_1e-16_ohm_m2": 25.5, "lowest_plasma_frequency_eV": 1.93, "highest_plasma_frequency_eV": 2.58, "resistivity_times_mean_free_path_along_best_axis_1e-16_ohm_m2": 20.6, "resistivity_times_mean_free_path_along_worst_axis_1e-16_ohm_m2": 35.7}, "ground_state": {"method": "r²SCAN", "program": "dft", "energy_above_hull_meV_per_atom": 28, "magnetic_order": "none"}, "notes_on_the_results": {"notes": ["The plasma frequency is 2.58 eV at 17° from [10−1], 2.31 at 6° from [101] and 1.93 along b, with a root mean square of 2.29. On their own k-mesh, these sums have 0.48 states per eV and atom at the Fermi level.", "The resistivity times λ is 20.6 × 10⁻¹⁶ Ω m² at 8° from [10−1], 24.4 at 15° from [101] and 35.7 along b, with a harmonic mean of 25.5."]}, "run_times": {"this_property": ["r²SCAN single point with band energies, 13 runs (24 atoms, 144 k-points): from 28 s (bands at 64 k-points) to 3.0 min (bands at 320 k-points) on 16 vCPUs, summing to 24 min.", "BoltzTraP2, band interpolation and Boltzmann transport, 4 runs (24 atoms, 8 bands): from 2 s (64 irreducible k-points) to 6 s (1,214 irreducible k-points) on 4 vCPUs (Intel Xeon), summing to 13 s.", "BoltzTraP2, band interpolation and Boltzmann transport (24 atoms, 8 bands, 3,472 irreducible k-points): 1.7 min on 32 vCPUs (AMD EPYC).", "Together these used 7.3 vCPU-hours."]}}